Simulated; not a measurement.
{"formula": "YAuTe2", "space_group": "Amm2", "property": "Seebeck coefficient against doping and temperature", "of": {"carriers": "holes"}, "method": {"name": "Boltzmann equation at a constant relaxation time, on HSE06's bands with spin–orbit coupling, as our own script fitted them to its levels and r²SCAN's", "program": "The DFT code and BoltzTraP2 26.3.1", "known_error": "In our tests on five undoped semimetals at 300 K, it had the wrong sign in two, and missed the measured coefficients by 8 to 79 μV/K, while it gave another, Fe₂VAl, a false gap of about 1 eV. In later tests with the DFT code on ScAs and WSi₂, whose bands overlap by over 1 eV, it had the right signs, and missed their small coefficients by up to 7 μV/K. Our only test on a doped crystal whose bands overlap by over 0.1 eV in r²SCAN was Cu₃SbSe₄, which is really a semiconductor, and there it missed measured coefficients by up to 370 μV/K."}, "notes": ["Each mass is that of one parabolic band with as many holes and the same conductivity or Seebeck coefficient. Those are of the holes alone, and count the undoped crystal's own among them. The Seebeck mass is null where no such band was found.", "While one sign of carrier conducts, the coefficient depends on how the relaxation time changes with energy, and not on its length. The second set of values has scattering in proportion to the density of states, which in doped crystals missed measurements by more, nearly always falling short, and sometimes had the wrong sign. Among undoped semimetals it had the measured sign in CoSi, NbP, NbAs, TaAs and ScAs, but on r²SCAN's bands not in Fe₂VAl.", "Doping only moves the Fermi level in the static crystal's bands, which is crude at 10²¹ per cm³. Phonon drag and polarons are left out, and whether the crystal can be so doped or so heated isn't calculated."], "caution": "Some of these results are doubtful; see the notes after them.", "values": {"net_doping_per_cm3": [1e+18, 1e+19, 1e+20, 1e+21], "seebeck_coefficient_microvolt_per_K": {"300 K": [-1, -1, -1, -2], "600 K": [-2, -2, -2, -3], "900 K": [-3, -3, -3, -5]}, "seebeck_coefficient_with_scattering_by_density_of_states_microvolt_per_K": {"300 K": [-2, -2, -2, -4], "600 K": [-4, -4, -5, -11], "900 K": [-8, -8, -8, -17]}, "seebeck_coefficient_by_axis_microvolt_per_K": {"a": {"300 K": [-1, -1, 0, -1], "600 K": [-1, -1, -1, -3], "900 K": [-2, -2, -2, -5]}, "b": {"300 K": [-1, -1, -1, -2], "600 K": [-2, -2, -3, -4], "900 K": [-4, -4, -4, -6]}, "c": {"300 K": [2, 2, 3, 12], "600 K": [10, 10, 12, 61], "900 K": [45, 45, 52, 131]}}, "conductivity_over_relaxation_time_1e18_per_ohm_m_s": {"300 K": [500, 500, 500, 490], "600 K": [500, 500, 500, 490], "900 K": [500, 500, 500, 490]}, "conductivity_over_relaxation_time_by_axis_1e18_per_ohm_m_s": {"a": {"300 K": [740, 740, 740, 730], "600 K": [740, 740, 740, 720], "900 K": [740, 740, 740, 720]}, "b": {"300 K": [770, 770, 760, 740], "600 K": [770, 770, 760, 740], "900 K": [760, 760, 760, 740]}, "c": {"300 K": [3.2, 3.2, 3.2, 3.6], "600 K": [3.2, 3.2, 3.3, 4.1], "900 K": [3.5, 3.5, 3.6, 5.4]}}, "undoped_seebeck_coefficient_microvolt_per_K": {"300 K": -1, "600 K": -2, "900 K": -3}, "undoped_seebeck_coefficient_with_scattering_by_density_of_states_microvolt_per_K": {"300 K": -2, "600 K": -4, "900 K": -8}, "undoped_seebeck_coefficient_by_axis_microvolt_per_K": {"a": {"300 K": -1, "600 K": -1, "900 K": -2}, "b": {"300 K": -1, "600 K": -2, "900 K": -4}, "c": {"300 K": 2, "600 K": 10, "900 K": 45}}, "undoped_conductivity_over_relaxation_time_1e18_per_ohm_m_s": {"300 K": 500, "600 K": 500, "900 K": 500}, "undoped_conductivity_over_relaxation_time_by_axis_1e18_per_ohm_m_s": {"a": {"300 K": 740, "600 K": 740, "900 K": 740}, "b": {"300 K": 770, "600 K": 770, "900 K": 760}, "c": {"300 K": 3.2, "600 K": 3.2, "900 K": 3.5}}, "undoped_carriers_of_each_sign_per_cm3": {"300 K": 3.3e+21, "600 K": 3.3e+21, "900 K": 3.3e+21}, "fermi_level_below_the_valence_band_top_eV": {"300 K": [1.84, 1.84, 1.85, 2.0], "600 K": [1.84, 1.84, 1.85, 2.0], "900 K": [1.83, 1.84, 1.85, 1.99]}, "conductivity_mass_in_electron_masses": {"300 K": [0.36, 0.36, 0.36, 0.4], "600 K": [0.36, 0.36, 0.36, 0.4], "900 K": [0.36, 0.36, 0.37, 0.4]}, "seebeck_mass_in_electron_masses": {"300 K": [null, null, null, null], "600 K": [0.24, 0.24, 0.23, null], "900 K": [0.24, 0.24, 0.23, 0.19]}, "overlap_of_these_bands_eV": 3.23}, "structure": {"cell": {"a": 4.051, "b": 4.036, "c": 13.188}, "sites": [["Y", "2a", 0, 0, 0], ["Au", "2b", 0.5, 0, 0.1843], ["Te", "2a", 0, 0, 0.6827], ["Te", "2b", 0.5, 0, 0.4094]], "relaxed_in": "r²SCAN+rVV10", "starting_structure": "a calculated one from the Alexandria database"}, "ground_state": {"method": "r²SCAN+rVV10", "program": "dft", "energy_above_hull_meV_per_atom": 43, "magnetic_order": "none"}, "notes_on_the_results": {"notes": ["The bands are r²SCAN's, corrected by a fit to HSE06's own levels at 70 k-points. Near the edges the fit misses a point that is left out of it by about 10 meV, on average.", "The bands have an overlap of 3.23 eV, against an overlap of 2.95 eV in r²SCAN with spin–orbit coupling. A narrow gap or an overlap can change much with the method, and these results with it.", "Within 0.3 eV of their top, the valence bands have maxima at the zone-boundary point k = (0, 0.5, 0.5) (2 valleys). Here k is in the reciprocal axes of the conventional cell. Valleys with a barrier of under 15 meV between them count as one.", "BoltzTraP2 interpolated the bands from 838 k-points that symmetry leaves distinct, and misses further points in and around the overlap by about 10 meV.", "If the real crystal has a gap, even HSE06 may leave it too narrow or closed, since the structure was relaxed without one, which can move the bonds that set it.", "The undoped crystal's own electrons and holes change the coefficient by 10 μV/K or more up to 10²¹ per cm³ at 300 K, up to 10²¹ at 600 K and up to 10²¹ at 900 K, and the second set's often at heavier doping and lower temperature too. Those values, of which some even have their sign reversed, hang on the overlap, and on giving electrons and holes the same relaxation time.", "The undoped values hang on the overlap, and the coefficient above all on the assumption that electrons and holes have the same relaxation time.", "The values without an axis are for grains of all orientations side by side. It can conduct under 5% as well along c as it does at best, so the coefficient there is of little use, and a few carriers of the other sign can set it.", "No doping that was calculated gives the coefficient the carriers' own sign, so they have no power factor."]}, "run_times": {"this_property": ["r²SCAN single point, 2 runs (4 atoms): 7 s (120 k-points) and 55 s (1,944 k-points) on 4 vCPUs (AMD EPYC).", "r²SCAN single point with band energies (4 atoms, 400 k-points, bands at 351 k-points): 32 s on 4 vCPUs (AMD EPYC).", "r²SCAN+SOC single point with band energies, 11 runs (4 atoms, 480 k-points): from 13 s (bands at 6 k-points) to 47 s (bands at 125 k-points) on 16 vCPUs (Intel Xeon), summing to 4.6 min.", "Gaussian-process model of a hybrid's correction to the bands, 4 runs: 1 s each on 4 vCPUs (Intel Xeon), summing to 4 s.", "HSE06+SOC single point with band energies, 3 runs (4 atoms, 75 k-points, light settings): from 49 s to 2.2 min (both of those: bands at 16 k-points) on 16 vCPUs, summing to 3.9 min.", "BoltzTraP2, band interpolation and Boltzmann transport (4 atoms, 18 bands, 838 irreducible k-points): 40 s on 4 vCPUs (Intel Xeon).", "BoltzTraP2, band interpolation and search for valleys (4 atoms, 18 bands, 838 irreducible k-points): 29 s on 4 vCPUs (Intel Xeon).", "Together these used 2.4 vCPU-hours."]}}